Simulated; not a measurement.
{"formula": "Sc3Co4Al", "space_group": "Pmmm", "property": "magnetic ground state among collinear orders", "method": {"name": "r²SCAN", "program": "dft", "known_error": "On metals of V to Ni other than oxides and halides in our tests, it told rightly whether a magnet has a net moment or is an antiferromagnet in 82 of 96, made strong magnets' net moments 14% too large on average, and gave moments to 13 of 22 that have no magnetic order. Its competing phases and elements may have used any of our builds. Put on one zero, their energies agreed within 0.13 meV per atom in nine of ten, but about one magnetic run in fifty ended in another state."}, "notes": ["The moments are spins alone, and a site's is that within a sphere whose radius is about 0.4 of its atom's shortest bond.", "A label such as Co1 counts that element's sites, in the structure's order.", "r²SCAN puts the magnetic metals Cr, Fe and Co too low in energy beside many of their compounds, so one that has been made can seem unstable, most of all where that element is among its competing phases.", "Plain r²SCAN's moments in the antiferromagnetic metals that we tested were about right where the measured ones are large, but 1 to 2 μB too high where those are about 2 μB or less. Plain r²SCAN also gives moments, small or large, to many metals that have no magnetic order."], "caution": "Some of these results are doubtful; see the notes after them.", "structure": {"cell": {"a": 3.028, "b": 4.347, "c": 8.746}, "sites": [["Sc", "1a", 0, 0, 0], ["Sc", "2r", 0, 0.5, 0.2582], ["Co", "1f", 0.5, 0.5, 0], ["Co", "1h", 0.5, 0.5, 0.5], ["Co", "2s", 0.5, 0, 0.2646], ["Al", "1c", 0, 0, 0.5]], "relaxed_in": "r²SCAN", "starting_structure": "a calculated one from the Alexandria database"}, "values": {"magnetic_order": "antiferromagnetic", "kind_of_order_is_decided_in_this_method": true, "net_moment_μB_per_formula_unit": 0.0, "site_moments_μB": {"Co1": [1.12, -1.12], "Co2": [1.05, -1.05], "Co3": [1.12, -1.12]}, "list_of_orders": [{"order": "spins opposed in half of the Co2–Co3 pairs at 2.94 Å, none of the Co1–Co1 pairs at 3.12 Å and all of the Co3–Co3 pairs at 4.01 Å", "energy_meV_per_magnetic_atom": -16.7}, {"order": "the ground state's order (spins opposed in none of the Co2–Co3 pairs at 2.94 Å and all of the Co1–Co1 pairs at 3.12 Å)", "energy_meV_per_magnetic_atom": -8.8}, {"order": "spins opposed in all of the Co2–Co3 pairs at 2.94 Å and none of the Co1–Co1 pairs at 3.12 Å", "energy_meV_per_magnetic_atom": 0}]}, "ground_state": {"method": "r²SCAN", "program": "dft", "energy_above_hull_meV_per_atom": 49}, "notes_on_the_results": {"notes": ["By their coarse meshes of k-points, the list's energies can be several meV off.", "Spins are parallel out to 2.99 Å, and opposed in all of the Co1–Co1 pairs at 3.03 Å and in all of the Co2–Co2 pairs at 3.03 Å. The spins form alternating (100) layers, 3.0 Å apart.", "This is the lowest state found from 22 collinear starts. The list's distances and energies, per Co, are from rougher runs with fewer k-points, on the structure relaxed from parallel spins. With the two compared states relaxed and with the full k-points, this state lies 29 meV per Co below the state that parallel spins led to. The order that is lowest in the list ends 4.9 meV per Co above this one. Some spins of a parallel start turned over by themselves, so there is no relaxed parallel state to compare with. The list leaves out further states, from +1.7 up.", "This order ends lower than in the list, after a relaxation that strains the crystal by up to 2.9%."]}}